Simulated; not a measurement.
{"formula": "PbMoO4", "space_group": "I4_1/a", "property": "relaxed structure and ground state", "method": {"name": "PBEsol", "program": "VASP 6.6.1", "in_general": "The crystal is relaxed with density functional theory in VASP, a plane-wave PAW code, using PBEsol, a GGA functional, with spin. DFT starts from a learned potential's guess (PET-MAD or PET-OMat) where that lies near the starting structure, and from the starting structure too where the guess goes far. A few collinear magnetic orders are tried wherever a moment survives, and the relaxation keeps the starting symmetry unless such an order lowers it. All this is at 0 K, for perfectly ordered crystals, without zero-point energy, spin–orbit coupling, a Hubbard U or long-range dispersion forces. VASP gives the energies, forces and stresses, and our own optimiser moves the atoms and the cell, with the stress corrected for the finite cutoff.", "caveats": ["Spin–orbit coupling, which is left out, may narrow this gap. In our tests on 186 insulators with lead, pooled over methods from PBE and r²SCAN to hybrids and G₀W₀, it took 0.3 eV off the gap in the median, and up to 1.4."]}, "structure": {"origin_choice": 2, "cell": {"a": 5.431, "c": 11.992}, "sites": [["Pb", "4a", 0, 0.25, 0.125], ["Mo", "4b", 0, 0.25, 0.625], ["O", "16f", 0.1408, 0.0161, 0.7069]], "relaxed_in": "PBEsol", "starting_structure": "a measured one from the Crystallography Open Database", "before_relaxation": {"space_group": "I4_1/a", "origin_choice": 2, "cell": {"a": 5.431, "c": 12.106}, "sites": [["Pb", "4a", 0, 0.25, 0.125], ["Mo", "4b", 0, 0.25, 0.625], ["O", "16f", 0.1366, 0.0148, 0.7061]]}}, "values": {"volume_Å3_per_atom": 14.74, "density_g_per_cm3": 6.9, "formation_energy_eV_per_atom": -1.848, "band_gap_eV": 2.57, "least_direct_gap_eV": 2.71, "magnetic_order": "none"}, "measured": ["Measured at an unlisted temperature: a = 5.431 Å and c = 12.106 Å (Leciejewicz, Zeitschrift für Kristallographie 121, 158, 1965; COD 9008105). The relaxed volume is 0.9% smaller. In the measured cell, the relaxed fractional coordinates put every atom within 0.03 Å of its measured place."], "notes_on_the_results": {"notes": ["Relaxed PbMoO₄: space group I4_1/a, 12 atoms in the primitive cell, 14.74 Å³ per atom, 6.90 g/cm³", "Neighbours: Pb has 8 O (4 at 2.60 and 4 at 2.62 Å) [PbO₈ triangular dodecahedron]. Mo has 4 O at 1.78 Å [MoO₄ tetrahedron]. O has 1 Mo at 1.78 Å and 2 Pb at 2.60 and 2.62 Å. The shortest Pb–Mo distance is 3.84 Å.", "Formation energy: −1.848 eV per atom, from fcc Pb (space group Fm-3m), bcc Mo (space group Im-3m) and O₂ molecules.", "Magnetism: no moments survive from a start with parallel spins.", "Band gap (PBEsol): 2.57 eV, indirect, from a point near k = (0.37, 0.4, 0.04) to a point near k = (0.47, 0.03, 0.08). The least direct gap is 2.71 eV, at a point near k = (0.47, 0.01, 0). Spin–orbit coupling, which is left out, may narrow this gap. In our tests on 186 insulators with lead, pooled over methods from PBE and r²SCAN to hybrids and G₀W₀, it took 0.3 eV off the gap in the median, and up to 1.4. Here k is in the reciprocal axes of the conventional cell."]}, "run_times": {"this_calculation": ["VASP, PBEsol single point (12 atoms, 32 k-points, spin-polarised, light settings): 26 s on 16 vCPUs (AMD EPYC).", "The learned potential PET-OMat, finite-difference Hessian to precondition DFT's relaxation, 2 runs (12 atoms): 10 s each on 4 vCPUs (AMD EPYC).", "VASP, PBEsol relaxation, 2 runs (12 atoms): 88 s (128 k-points, 3 steps) and 91 s (32 k-points, 4 steps) on 16 vCPUs (Intel Xeon).", "VASP, PBEsol single point with band energies (12 atoms, 75 k-points, bands at 98 k-points): 94 s on 16 vCPUs (AMD EPYC).", "Together these used 81 vCPU-minutes."]}}